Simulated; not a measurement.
{"step": "Pt(CH2)(CH3)(cod)* → Pt(CH3)(cod)* + CH2*", "abbreviations": {"cod": "1,5-cyclooctadiene, C8H12"}, "face": "Pt(111)", "about": "Part of a network of reactions for the thermal atomic layer deposition of Pt on itself. The slab was cut from the crystal at rev-vdW-DF2's lattice (a = 3.954 Å), and is 6.8 Å thick, with its lowest 50% of atoms held. In rev-vdW-DF2's tests of this slab with Cl, CO and an adatom, a finer k-mesh than the energies' moved an energy of adsorption by up to 0.02 eV (1.5%), a wider cell (where the site was the same) by 0.03 eV (1.7%), and more held layers by 0.04 eV (2.7%), where the percentages are of those energies' mean size.", "method": "Plane-wave PAW DFT in our DFT code. rev-vdW-DF2 made the structures and vibrations, from starts that learned potentials proposed, and r²SCAN+rVV10, optB88-vdW and RPBE are single points on those structures. optB88-vdW is close kin to rev-vdW-DF2, so their agreement shows little, and RPBE has no dispersion, so it binds large fragments too weakly. A star marks what is adsorbed. Each fragment is alone in its cell on a clean face, where a film that grows is crowded and rough. Energies are electronic, with no zero-point energy unless they say so. The slab is Pt100, with its lowest 50 atoms held, in a cell of 1.69 nm² by 25 Å, with a dipole correction. Its k-mesh is 2×2 shifted for structures and 2×2 shifted for energies, which are extrapolated from a Gaussian smearing of 0.2 eV. Each energy had a search for lower electronic states. rev-vdW-DF2's also tested for a magnet, and the other methods have spin only where it found one. Wavenumbers are with the slab held still, so by the reduced mass the stretch of a bond to one of its atoms is too low, by up to about half where that atom is much the lighter. Reactants and products are each at their lowest found, and apart, from runs that aren't among those timed here. Atoms count as bonded within 1.22 times the sum of their covalent radii plus 0.1 Å, and hollows of different stacking aren't told apart.", "search": "The learned potential PET-MAD began 18 scans and 40 guesses with the bonds half made, and refined the lowest, which it also tried at 24 other places. Another learned potential climbed from 32 copies of the lowest tops. DFT tried 2 of the lowest paths, and a lower one may exist. Moves between sites and conformers are taken to be faster than the step. One calculator jumped between all these structures, which is the likely cause of any warning on its trajectory's energy.", "known_errors": ["Against 15 barriers of small molecules on Ru, Rh, Ir and NiAl, derived from measurements (three are those of functionals that match molecular beams, one of them RPBE), the mean absolute error was 0.41 eV (46% of the mean size) in rev-vdW-DF2, 0.50 (55%) in r²SCAN+rVV10, 0.35 (39%) in optB88-vdW and 0.16 (18%) in RPBE. On average rev-vdW-DF2 put the 7 from the gas 0.56 eV (77%) too low, the 5 splittings on the surface 0.29 eV (31%) too low and the 3 recombinations 0.28 eV (22%) too high. In rev-vdW-DF2, 29 differences between them of over 0.2 eV (0.87 on average) were 58% off, and 86% had the right sign. So rev-vdW-DF2 missed our pass mark (0.2 eV and 25%, with differences under 50% off and 85% right in sign). RPBE met it. Trends between faces are barely tested. No measured case had a halogen, a precursor or a large ligand, or was on Mo or a silicide.", "In all 26 whole reactions that were checked against tabulated enthalpies (of metal halides, carbonyls and RuO₄), all four methods put the way from the gaseous precursor to the film too far uphill, by a mean 1.6 to 1.9 eV a molecule (47% to 57% of the mean size). Their spread doesn't show this error, and how it's shared among the steps is unknown.", "A random 162 steps were searched again on PET-MAD alone, about three times as hard and from another seed. In rev-vdW-DF2 its top was over 0.1 eV lower (about 14% of a typical barrier) in 24, and that much higher in 11. Only 10 of the lower ones were converged saddles that lead to the products, and those were at most 0.5 eV lower.", "As a test of the program alone, VASP made r²SCAN+rVV10 single points on the same structures for 1099 steps of smaller fragments without spin. Its barriers differed from our DFT code's by a mean 0.004 eV (0.6% of their mean size), and by at most 0.03."], "outcome": "The top is a saddle that was converged on DFT's forces, with a negative curvature along its mode. DFT relaxations from its two sides gave the structures before and after it. Those could stop at 0.05 eV/Å, so either may be a shelf and no true minimum.", "top_above_the_reactants_eV": {"rev-vdW-DF2": 0.37, "r²SCAN+rVV10": 0.5, "optB88-vdW": 0.36, "RPBE": 0.24, "range": "0.26 eV, 71% of their mean size (0.14 eV without RPBE)"}, "reaction_energy_eV": {"rev-vdW-DF2": -0.35, "r²SCAN+rVV10": -0.3, "optB88-vdW": -0.35, "RPBE": -0.63, "range": "0.33 eV, 81% of their mean size (0.05 eV without RPBE)", "signs": "agree"}, "rates": {"about": "By transition-state theory, at kT/h over the highest in free energy of the top and the two sides, with no tunnelling, diffusion or count of equivalent paths. Where two fragments meet, a constant is per site, and is to be multiplied by both coverages. The adsorbate's atoms vibrate harmonically on a rigid slab, with imaginary modes and those under 50 cm⁻¹ raised to that, which understates the entropy of what is loosely bound.", "°C": [200, 300, 400], "forward": {"rev-vdW-DF2_zero_point_change_to_the_top_eV": -0.01, "rev-vdW-DF2_prefactor_over_the_top_at_300_°C_per_s": "1.9e+13", "log10_rate_constant_per_s": {"rev-vdW-DF2": [9.4, 10.2, 10.7], "r²SCAN+rVV10": [8.0, 9.0, 9.7], "optB88-vdW": [9.5, 10.2, 10.7], "RPBE": [10.8, 11.2, 11.6], "range": [2.8, 2.2, 1.9], "range_without_RPBE": [1.5, 1.2, 1.0]}}, "backward": {"rev-vdW-DF2_zero_point_change_to_the_top_eV": -0.01, "rev-vdW-DF2_prefactor_over_the_top_at_300_°C_per_s": "2.6e+12", "log10_rate_constant_per_s": {"rev-vdW-DF2": [4.8, 6.1, 7.1], "r²SCAN+rVV10": [4.0, 5.4, 6.5], "optB88-vdW": [4.8, 6.2, 7.1], "RPBE": [3.1, 4.8, 5.9], "range": [1.7, 1.4, 1.2], "range_without_RPBE": [0.8, 0.8, 0.6]}}}, "in_rev-vdW-DF2": {"apart": {"Pt(CH2)(CH3)(cod)*": "Pt to 3 Pt; C to 1 Pt (×4)", "Pt(CH3)(cod)*": "Pt to 3 Pt; C to 1 Pt", "CH2*": "C to 2 Pt"}, "along_the_path": {"before": {"eV_against_the_top_on_the_structures_mesh": -0.17, "parting_Pt1–C2_Å": 2.15, "bonded": "Pt to 3 Pt; C to 1 Pt (×2)"}, "top": {"eV_against_the_top_on_the_structures_mesh": 0.0, "parting_Pt1–C2_Å": 2.51, "bonded": "Pt to 3 Pt; C to 1 Pt (×2)"}, "after": {"eV_against_the_top_on_the_structures_mesh": -0.65, "parting_Pt1–C2_Å": 3.59, "bonded": "Pt to 3 Pt; C to 2 Pt; C to 1 Pt"}}, "at_the_top": {"bonds_to_the_slab_Å": {"Pt1–Pt(s)": [2.59, 2.74, 2.8], "C2–Pt(s)": [1.96], "C9–Pt(s)": [2.12]}, "own_bonds_Å": {"Pt1–C2": 2.51, "Pt1–C5": 2.13, "Pt1–C11": 2.13, "C9–C11": 1.5, "C11–C13": 1.54, "C13–C16": 1.54, "Pt1–C19": 2.23, "C16–C19": 1.52, "Pt1–C21": 2.26, "C19–C21": 1.41, "C21–C23": 1.51, "C9–C26": 1.52, "C23–C26": 1.54}, "bader_charge_e": 0.36, "bader_charges_e": {"Pt1": 0.32, "C2": -0.2, "C5": -0.1, "C9": -0.04, "C11": -0.04, "C13": 0.05, "C16": 0.05, "C19": -0.06, "C21": -0.06, "C23": 0.03, "C26": 0.04}, "work_function_eV": {"clean": 5.94, "with_it": 4.66}, "d_band_centre_of_the_bonded_atoms_when_clean_eV": -2.17, "largest_move_of_a_slab_atom_Å": 0.29, "wavenumbers_cm-1": "247i 51 62 77 114 119 150 161 174 188 208 218 242 263 271 300 323 361 422 462 479 528 590 606 639 643 677 740 755 778 786 794 802 819 833 851 854 923 946 957 980 995 1021 1052 1077 1096 1145 1171 1171 1188 1217 1225 1250 1277 1304 1305 1320 1323 1338 1360 1379 1394 1400 1419 1435 1453 1461 2841 2849 2879 2904 2925 2929 2936 2940 2956 2970 2984 3005 3018 3024 3051 3053 3071", "structure_Å": "Pt1 0.00 0.00 2.17; C2 -0.76 -2.37 1.90; H3 -1.77 -2.24 2.28; H4 -0.11 -3.00 2.52; C5 1.68 -0.88 3.14; H6 1.46 -1.09 4.19; H7 1.90 -1.81 2.60; H8 2.54 -0.20 3.05; C9 -0.13 2.95 2.41; H10 0.43 3.91 2.51; C11 0.74 1.85 2.93; H12 1.75 1.94 2.49; C13 0.86 1.76 4.46; H14 0.93 2.77 4.88; H15 1.83 1.28 4.68; C16 -0.26 0.95 5.14; H17 0.16 0.37 5.97; H18 -1.01 1.62 5.58; C19 -0.97 0.01 4.18; H20 -1.03 -1.04 4.48; C21 -1.92 0.48 3.26; H22 -2.63 -0.25 2.86; C23 -2.42 1.90 3.14; H24 -3.14 2.04 3.98; H25 -3.04 1.95 2.23; C26 -1.46 3.10 3.15; H27 -1.19 3.36 4.19; H28 -2.01 3.97 2.76; Pt(s) -1.60 0.59 0.03; Pt(s) -0.16 -1.87 0.10; Pt(s) 1.29 0.55 0.00; Pt(s) -0.20 2.98 0.29"}}, "notes": ["Whatever has over nine atoms other than H is in a wider cell than the rest. Each energy is taken against its own cell's clean slab."], "doubts": ["Some of these results are doubtful; see the notes after them."], "notes_on_the_results": {"doubts": ["Pt(CH2)(CH3)(cod)* has a ring that lies on the slab, and holds its Pt by only one carbon, so it's well on the way to splitting."]}, "run_times": ["a search for a fragment's poses with the learned potential PET-MAD (128 atoms): 979 s on 16 vCPUs (Intel Xeon).", "a search for a step's saddles with the learned potential PET-MAD (128 atoms): 1,067 s on 16 vCPUs (AMD EPYC).", "rev-vdW-DF2 search for a saddle and its ends in our DFT code, with the learned potential PET-MAD choosing the steps (128 atoms): 2,157 s on 16 vCPUs (AMD EPYC).", "rev-vdW-DF2 relaxation of a slab in our DFT code (100 atoms): 124 s on 16 vCPUs (Intel Xeon).", "rev-vdW-DF2 single point on a slab in our DFT code, with a search for lower electronic states, 3 runs (100 to 128 atoms): 39 to 906 s each on 16 vCPUs (AMD EPYC).", "r²SCAN+rVV10 single point on a slab in our DFT code, with a search for lower electronic states, 2 runs (100 to 128 atoms): 258 to 552 s each on 16 vCPUs (AMD EPYC, Intel Xeon).", "optB88-vdW single point on a slab in our DFT code, with a search for lower electronic states, 2 runs (100 to 128 atoms): 83 to 105 s each on 16 vCPUs (AMD EPYC).", "RPBE single point on a slab in our DFT code, with a search for lower electronic states, 2 runs (100 to 128 atoms): 65 to 174 s each on 16 vCPUs (AMD EPYC, Intel Xeon).", "searches for saddles and their ends with a learned potential, and not DFT (128 atoms): 16 s on one shared H100.", "rev-vdW-DF2 force constants of an adsorbate by finite differences in our DFT code, 5 runs (128 atoms): 1,044 to 1,918 s each on 16 vCPUs (AMD EPYC, Intel Xeon)."]}